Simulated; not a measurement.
{"formula": "GaMo4Te4Se4", "space_group": "F-43m", "property": "orbital make-up of the electronic states", "method": {"name": "r²SCAN, with Löwdin's projections of the states", "program": "our DFT code", "known_error": "In our tests on 61 crystals, our DFT code and VASP agreed within 0.05 eV on a centre and 1 point on a share nine times in ten, but another choice of orbitals often changes a share by 10 to 60% of itself, and typically moves a centre by 0.1 eV, or by 0.3 for an early metal's d and 0.7 for a metal's p."}, "notes": ["Our DFT code projects the states on free atoms' orbitals, made orthogonal by Löwdin's method, and our own script averages over energy, so counts and shares are approximate.", "A shell's centre is the mean energy of the middle 80% of its filled states, over all its element's atoms, and its marks are the means around their 10% and 90% points. Its count includes its share of the bonds, so a formally empty shell has one too.", "Energies are from the valence-band top, and states are counted down to −17 eV. A shell may have gaps between its marks, so its centre is a mean and needn't be a level. Weight in a distant band can pull a mark far out, and the centre too.", "The shares of the highest filled and the lowest empty state are means over any states that are degenerate with them. Those within 0.3 eV can differ, since a flatter band nearby can outweigh that state.", "The rest of the states lies in shells that aren't named, such as most elements' outer s, or in no orbital, as between the atoms. Most metals' empty p shells aren't projected on, so their neighbours' counts and shares take in part of that weight.", "These states are calculated without spin–orbit coupling, which would split Se 4p and Te 5p, and could mix or swap the make-up of the band edges.", "The remaining notes are on the crystal's structure and ground state.", "The ground state's two gaps alone don't show whether spin–orbit coupling has inverted the bands.", "r²SCAN can choose the wrong magnetic order, or give one to a crystal that really has none."], "caution": "The crystal's structure or ground state is in some doubt; see the notes after the results.", "structure": {"cell": {"a": 10.74}, "sites": [["Ga", "4a", 0, 0, 0], ["Mo", "16e", 0.405, 0.405, 0.405], ["Te", "16e", 0.1372, 0.1372, 0.1372], ["Se", "16e", 0.6304, 0.6304, 0.6304]], "relaxed_in": "r²SCAN", "starting_structure": "a calculated one from the Materials Project"}, "values": {"filled_shells": {"Ga 4s": {"electrons_per_atom": 1.1, "centre_eV": -7.52, "lower_mark_eV": -12.2, "upper_mark_eV": -3.3}, "Ga 4p": {"electrons_per_atom": 2.0, "centre_eV": null, "lower_mark_eV": null, "upper_mark_eV": -0.9}, "Mo 4d": {"electrons_per_atom": 5.2, "centre_eV": -2.29, "lower_mark_eV": -5.9, "upper_mark_eV": -0.2}, "Te 5s": {"electrons_per_atom": 1.7, "centre_eV": -11.34, "lower_mark_eV": -12.4, "upper_mark_eV": -7.8}, "Te 5p": {"electrons_per_atom": 4.2, "centre_eV": -2.85, "lower_mark_eV": -5.6, "upper_mark_eV": -1.0}, "Se 4p": {"electrons_per_atom": 4.2, "centre_eV": -3.46, "lower_mark_eV": -5.0, "upper_mark_eV": -1.5}}, "shares_within_0.3_eV_of_the_valence_band_top_percent": {"Mo 4d": 78, "Se 4p": 9, "Te 5p": 7, "Ga 4p": 2, "the rest": 4}, "shares_within_0.3_eV_of_the_conduction_band_bottom_percent": {"Mo 4d": 82, "Se 4p": 9, "Te 5p": 4, "Ga 4p": 2, "the rest": 4}, "shares_of_the_highest_filled_state_percent": {"Mo 4d": 64, "Te 5p": 17, "Se 4p": 8, "Ga 4p": 4, "Te 5s": 2, "the rest": 4}, "shares_of_the_lowest_empty_state_percent": {"Mo 4d": 83, "Se 4p": 10, "Ga 4p": 2, "Te 5p": 2, "the rest": 3}, "other_spins_edge_below_the_valence_band_top_eV": 0.01, "other_spins_edge_above_the_conduction_band_bottom_eV": 0.83, "top_and_bottom_have_opposite_spins": false}, "ground_state": {"method": "r²SCAN", "program": "our DFT code", "energy_above_hull_meV_per_atom": 0, "magnetic_order": "ferromagnetic", "kind_of_order_is_decided_in_this_method": false}, "notes_on_the_results": {"notes": ["Part of Ga 4p lies far down, among the s bands, which pull its lower mark down to −11.4 eV, and can pull its centre too, which comes out at −5.08 eV, so neither is given as a value.", "The remaining notes are on the crystal's structure and ground state.", "The magnetic order is undecided, since the lowest states are too close to rank with confidence.", "A distortion to a lower symmetry strains the crystal by up to 0.9% and shifts atoms by up to 0.05 Å, which is averaged out in the structure that is given.", "In r²SCAN, a gap as narrow as this crystal's is often half the real one, or less."]}, "run_times": {"this_property": ["Our DFT code, r²SCAN single point with density of states (13 atoms, 5×5×5 k-mesh, 9×9×9 k-mesh for the density of states, spin-polarised): 2.1 min on 16 vCPUs (AMD EPYC)."]}}